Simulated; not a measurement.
{"formula": "ScIn2", "space_group": "Cmmm", "property": "relaxed structure and formation energy", "method": {"name": "r²SCAN", "program": "dft", "known_error": "On alloys and other crystals with few anions or none in our tests, it missed measured formation enthalpies by 0.05 eV per atom and volumes by 1.5% on average. Its competing phases and elements may have used one too. Put on one zero, their energies agreed within 0.13 meV per atom in nine of ten, but about one magnetic run in fifty ended in another state."}, "notes": ["A learned potential took the relaxation's first steps, and DFT finished it. No distortion of lower symmetry was looked for, except any that an order of spins or orbitals brings, so the crystal may be unstable against one.", "The hull is built from a list of measured and predicted phases of these elements, in the same method. Most of those were relaxed by a learned potential and then loosely by DFT, which in a few left the potential's cell as it was.", "In our tests the cohesive energies of 22 transition metals missed by 0.4 eV per atom on average, and a compound carries its elements' errors in proportion.", "The states at the Fermi level are averaged over about 0.1 eV.", "A label such as In1 counts that element's sites, in the structure's order.", "The formation energy is relative to hcp Sc (ferromagnetic in r²SCAN, unlike the real metal; the moments lower that metal by about 40 meV per Sc atom) and tetragonal In.", "The relaxed crystal is itself among the listed phases, one from the Materials Project."], "caution": "Some of these results are doubtful; see the notes after them.", "values": {"formation_energy_eV_per_atom": -0.468, "energy_above_hull_meV_per_atom": 0, "cohesive_energy_eV_per_atom": 3.41, "band_gap_eV": 0.0, "states_at_fermi_level_per_eV_per_atom": 0.45, "unenhanced_sommerfeld_coefficient_mJ_per_K2_per_mol_of_atoms": 1.06, "density_g_per_cm3": 6.73, "volume_Å3_per_atom": 22.57, "magnetic_order": "none", "dimensions_of_bonding": 3, "is_polar": false, "nearest_neighbours_Å": {"In–In": 3.0, "Sc–In": 3.08}, "neighbours": {"Sc": "10 In at 3.08 to 3.20 Å and 2 Sc at 3.39 Å [cuboctahedron]", "In1": "4 Sc at 3.08 Å and 8 In (4 at 3.15 and 4 at 3.28 Å) [cuboctahedron]", "In2": "4 Sc at 3.09 Å and 8 In (4 at 3.15 and 4 at 3.27 Å) [cuboctahedron]", "In3": "6 In (2 at 3.00, 2 at 3.27 and 2 at 3.28 Å) and 6 Sc (4 at 3.16 and 2 at 3.20 Å) [cuboctahedron]"}, "lowest_mixture_of_other_formulas": [{"formula": "Sc3In7", "space_group": "C2/m", "share_of_atoms": 0.833, "formation_energy_eV_per_atom": -0.429, "structure_is_from": "Alexandria"}, {"formula": "ScIn", "space_group": "P4/mmm", "share_of_atoms": 0.167, "formation_energy_eV_per_atom": -0.556, "structure_is_from": "the Materials Project"}], "energy_above_that_mixture_meV_per_atom": -18}, "structure": {"cell": {"a": 4.44, "b": 13.654, "c": 4.467}, "sites": [["Sc", "4i", 0, 0.3437, 0], ["In", "2a", 0, 0, 0], ["In", "2c", 0.5, 0, 0.5], ["In", "4j", 0, 0.1763, 0.5]], "relaxed_in": "r²SCAN", "before_relaxation": {"source": "a calculated one from the Materials Project", "space_group": "Cmmm", "cell": {"a": 4.468, "b": 13.657, "c": 4.459}, "sites": [["Sc", "4i", 0, 0.3436, 0], ["In", "2a", 0, 0, 0], ["In", "2c", 0.5, 0, 0.5], ["In", "4j", 0, 0.1761, 0.5]]}}, "notes_on_the_results": {"notes": ["Learned potentials relaxed some other structures of this formula and put them higher, and DFT didn't calculate them, so one may still be lower.", "No lower state came from starting with parallel or opposed spins."]}, "run_times": {"relaxation_and_ground_state": ["r²SCAN single point, 14 runs: from 4 s (6 atoms, 240 k-points, light settings) to 54 s (12 atoms, 144 k-points, spin-polarised, light settings) on 4 vCPUs, summing to 2.7 min.", "r²SCAN relaxation, 2 runs (6 atoms, 4 steps): 22 s (270 k-points) and 29 s (648 k-points) on 4 vCPUs (Intel Xeon).", "r²SCAN single point with band energies (6 atoms, 336 k-points, bands at 261 k-points): 13 s on 4 vCPUs (Intel Xeon 6975P-C).", "Together these used 15 vCPU-minutes."]}}